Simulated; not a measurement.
{"formula": "ErPtSi", "space_group": "Pnma", "property": "plasma frequency and Fermi velocity", "method": {"name": "r²SCAN", "program": "Our DFT code and BoltzTraP2 26.3.1", "known_error": "In our tests on 28 metals, its plasma frequencies missed the measured ones by 13% in the median and were mostly too high, most of all in the magnets Fe and FeSn, at 1.7 and 2.6 times the measured."}, "notes": ["BoltzTraP2 interpolated the bands from 2850 irreducible k-points. The sums over the Fermi surface are at 300 K, without spin–orbit coupling. The plasma frequency is Drude's, unscreened. All electrons are taken to have one mean free path λ, which isn't calculated. Correlations that make electrons heavier are left out.", "The remaining notes are on the crystal's structure and ground state.", "A real form can lie above another if it is made at high pressure or temperature. DFT can also misrank two forms, as r²SCAN puts rutile above anatase, and hcp Co above bcc.", "Er is calculated as trivalent, with its 4f electrons held in the core, so their moment and levels are left out. Its PAW file is pslibrary's, regenerated with an added f projector that was set by agreement with VASP.", "The ground state's values with spin–orbit coupling are our DFT code's without it, plus the changes that VASP finds in r²SCAN, since our DFT code can't add it with our PAW files that hold 4f electrons in the core."], "caution": "The crystal's structure or ground state is in some doubt; see the notes after the results.", "values": {"plasma_frequency_eV": 4.22, "rms_fermi_velocity_1e5_m_per_s": 5.66, "resistivity_times_mean_free_path_1e-16_ohm_m2": 16.5, "lowest_plasma_frequency_eV": 3.49, "highest_plasma_frequency_eV": 5.19, "resistivity_times_mean_free_path_along_best_axis_1e-16_ohm_m2": 10.5, "resistivity_times_mean_free_path_along_worst_axis_1e-16_ohm_m2": 23.7}, "structure": {"cell": {"a": 6.924, "b": 4.247, "c": 7.399}, "sites": [["Er", "4c", 0.0037, 0.25, 0.2014], ["Pt", "4c", 0.2995, 0.25, 0.9151], ["Si", "4c", 0.1871, 0.25, 0.5885]], "relaxed_in": "r²SCAN", "starting_structure": "a calculated one from the Materials Project"}, "ground_state": {"method": "r²SCAN", "program": "our DFT code", "energy_above_hull_meV_per_atom": 8, "magnetic_order_without_4f_moments": "none"}, "notes_on_the_results": {"notes": ["The plasma frequency is 5.19 eV along b, 3.79 along c and 3.49 along a, with a root mean square of 4.22. On their own k-mesh, these sums have 0.39 states per eV and atom at the Fermi level.", "The resistivity times λ is 10.5 × 10⁻¹⁶ Ω m² along b, 22.4 along c and 23.7 along a, with a harmonic mean of 16.5.", "The remaining notes are on the crystal's structure and ground state.", "The crystal lies 8 meV per atom above another structure of this formula, one built by analogy with a form of ErPdSi, in space group Pmmn."]}, "run_times": {"this_property": ["Our DFT code, r²SCAN single point with band energies, 11 runs (12 atoms, 224 k-points): from 11 s (bands at 69 k-points) to 45 s (bands at 950 k-points) on 16 vCPUs (AMD EPYC), summing to 4.2 min.", "BoltzTraP2, band interpolation and Boltzmann transport, 5 runs (12 atoms, 6 bands): from 4 s (69 irreducible k-points) to 44 s (2,850 irreducible k-points) on 4 vCPUs (Intel Xeon), summing to 69 s.", "Together these used 72 vCPU-minutes."]}}